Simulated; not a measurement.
{"formula": "ZnGa2GeN4", "space_group": "I-42m", "property": "point defect", "of": {"defect": "Ga on Zn's site"}, "method": {"name": "r²SCAN supercell at one k-point, searched from several starting structures in PBEsol, corrected for its size, and set against HSE06's band edges", "program": "VASP 6.6.1, with our DFT code for the band edges and the permittivity, and pydefect 0.10.1 for the correction", "known_error": "This sort of defect wasn't checked systematically, but donors' levels deeper than 0.1 eV were 0.4 eV from measured ones on average, and anion vacancies' 0.6 eV; formation energies were 0.5 eV off for Schottky and Frenkel pairs, nearly all in halides, and a like calculation of neutral oxygen vacancies was 0.8 eV off."}, "notes": ["Charges from +1 to −1 were calculated, in a supercell of 80 atoms whose images lie 10.0 Å apart. There, at one mean-value k-point, away from Γ, VASP relaxed nine defect structures with PBEsol, and then, with r²SCAN, the best at each charge that the defect held. A relaxation stops, often at its first step in the second functional, once it is predicted to gain under 4 meV more in the first or 8 meV in the second, and that gain is counted. One that runs out of steps may have up to 50 meV left. The size correction (after Kumagai and Oba) uses a static permittivity of 9.9 to 10.1 by axis.", "The remaining notes are on the crystal's structure and ground state.", "The gap in r²SCAN is typically 20 to 30% too narrow, by our tests."], "caution": "Some of these results are doubtful; see the notes after them.", "values": {"host_band_gap_eV": 2.99, "stable_charges": [1, 0], "transition_levels": [{"charges": "+1/0", "above_valence_band_eV": 2.96, "below_conduction_band_eV": 0.03, "kind": "shallow donor"}], "formation_energy_with_fermi_level_at_valence_band_top_eV": {"+1": -1.76, "0": 1.21}, "formation_energy_with_fermi_level_in_mid_gap_eV": -0.26, "growth_for_these_energies": {"chemical_potentials_from_elements_at_0_K_eV": {"Ga": -0.63, "Zn": 0.0}, "in_equilibrium_with": ["the phases into which the crystal would decompose, in its place", "elemental Ge", "elemental Zn", "solid GaN from the Materials Project", "solid ZnGeN₂ from the Materials Project"]}}, "structure": {"cell": {"a": 4.524, "c": 8.867}, "sites": [["Zn", "2a", 0, 0, 0], ["Ga", "4d", 0, 0.5, 0.25], ["Ge", "2b", 0, 0, 0.5], ["N", "8i", 0.234, 0.234, 0.3748]], "relaxed_in": "r²SCAN", "starting_structure": "a calculated one from the Alexandria database"}, "ground_state": {"method": "r²SCAN", "program": "our DFT code", "energy_above_hull_meV_per_atom": 6, "magnetic_order": "none"}, "notes_on_the_results": {"notes": ["Aligned by the mean electrostatic potential, HSE06's valence-band top lies 0.61 eV below r²SCAN's, and its conduction-band bottom 0.28 eV above r²SCAN's, whose gap is 2.11 eV with the supercell's settings. Unless it is said below, a deep level stays put while those edges move, so its depth changes by that edge's shift.", "The level (+1/0) is shallow: no deeper state of its electron was found by a search that began in PBEsol, and a hydrogen-like model with a calculated band mass of 0.19 free-electron masses binds it by roughly 0.026 eV.", "At a charge of +1, it has 4 N at 1.96 Å, where Zn had 4 N at 2.03 Å.", "By these energies the crystal can't form from N₂ at 1000 K and 1 bar (−1.03 eV for N), so, of the growths that its competing phases allow, the one that needs the least of that gas is taken, whether or not it is the best. These energies put the crystal 6 meV per atom above its competing phases of other formulas, which is within the functional's error, so it is taken as level with them, which narrows the chemical potentials' range or fixes them.", "At a charge of −1 the extra electrons spread widely from each of the search's usual starting structures that settled in PBEsol, whose conduction band lies too low. So three distorted starting structures were relaxed again at a k-point where that band lies 1.04 eV higher. None gave a settled structure with those electrons localised in the gap. A DX centre isn't ruled out.", "With the Fermi level less than 1.76 eV above the valence-band top its energy is below zero, so it would form until it had pushed the Fermi level back.", "Only the nearest neighbours are listed, so longer bonds may be left out. HSE06 often makes so wide a gap too narrow, by a few tenths of an eV or, in the widest, by over 2 eV, so levels may lie further from one edge or both than is given, and one just inside the true gap may be missed. The edges' error also passes into the formation energies of charged states, and of those with a shallow or localised carrier."]}, "run_times": {"this_property": ["Our DFT code, r²SCAN single point (8 atoms, 5×5×5 k-mesh): 7 s on 4 vCPUs (AMD EPYC).", "Our DFT code, HSE06 single point (8 atoms, 5×5×5 k-mesh): 13 s on 16 vCPUs (AMD EPYC).", "Our DFT code, r²SCAN single point with band energies (8 atoms, 245 k-points, bands at 4 k-points): 8 s on 4 vCPUs (AMD EPYC).", "Our DFT code, r²SCAN DFPT Γ-point phonons, permittivity and Born charges with their ground state (8 atoms, 147 k-points, further k-points of its own for the field's response): 83 s on 4 vCPUs (Intel Xeon Platinum 8488C).", "pydefect, finite-size charge corrections, 8 runs: 2 to 3 s each on 4 vCPUs, summing to 18 s.", "Its runs, timed or not, include those on the perfect crystal, and any on an element, but not those behind its hull of competing phases."]}}